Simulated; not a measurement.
{"formula": "Ca3(PO4)2", "space_group": "R-3m", "property": "doping limits", "method": {"name": "r²SCAN supercells of the charged native defects, at one k-point, corrected for their size, and set against HSE06's band edges", "program": "VASP 6.6.1, with our DFT code for the band edges and the permittivity, and pydefect 0.10.1 for the correction", "known_error": "Where two crystals' limits differed by 0.75 eV or more, the one with the lower value had reached the higher measured carrier density in 26 of 26 p-type pairs, mostly against three oxides, and 36 of 47 n-type ones, and in wide gaps the limits can be too hopeful by 0.7 eV or more."}, "notes": ["The limits are from vacancies of Ca, P and O; the vacancy of a whole PO₄ ion; interstitial Ca, P and O; the antisites O on Ca, O on P, Ca on O, P on O and P on Ca. Net charges are in brackets, with any spin. With its electrons paired, each is taken at its usual charges, or, if it has none, at growing charges of both signs, up to one that is too great for it, and beyond 4 only as far as its ions' full charges lead. Unpaired electrons are tried where one of those states has a level for them. A listed state needn't be the defect's stable one anywhere in the gap, and at a high charge may include carriers that the host traps beside it. No molecular ion was calculated as an interstitial. The supercell has 78 atoms, and its images lie 10.1 Å apart. There, at one mean-value k-point, away from Γ, VASP relaxed 108 defect structures with PBEsol, and then, with r²SCAN, each defect's best at each charge that it held. A relaxation stops, often at its first step in the second functional, once it is predicted to gain under 4 meV more in the first or 8 meV in the second, and that gain is counted. One that runs out of steps may have up to 50 meV left. The size correction (after Kumagai and Oba) uses a static permittivity of 9 to 35 by axis.", "A limit is the Fermi level at which the first of these native defects costs nothing, and says nothing of whether a dopant dissolves or is shallow.", "The remaining notes are on the crystal's structure and ground state.", "The measured crystal that matches it was made under high pressure, and may be only metastable at normal pressure.", "A real form can lie above another if it is made at high pressure or temperature. DFT can also misrank two forms, as r²SCAN puts rutile above anatase, and hcp Co above bcc.", "The gap in r²SCAN is typically 20 to 30% too narrow, by our tests."], "caution": "Some of these results are doubtful; see the notes after them.", "structure": {"cell": {"a": 5.245, "c": 18.638}, "sites": [["Ca", "3a", 0, 0, 0], ["Ca", "6c", 0, 0, 0.2032], ["P", "6c", 0, 0, 0.4051], ["O", "6c", 0, 0, 0.3233], ["O", "18h", 0.1602, 0.8398, 0.567]], "relaxed_in": "r²SCAN", "starting_structure": "a measured one from the Crystallography Open Database"}, "values": {"host_band_gap_eV": 7.48, "p_type_limit_above_valence_band_eV": 1.55, "n_type_limit_below_conduction_band_eV": 3.05, "growth_for_these_limits": "the best for each doping"}, "ground_state": {"method": "r²SCAN", "program": "our DFT code", "energy_above_hull_meV_per_atom": 15, "magnetic_order": "none"}, "notes_on_the_results": {"notes": ["Aligned by the mean electrostatic potential, HSE06's valence-band top lies 0.82 eV below r²SCAN's, and its conduction-band bottom 0.34 eV above r²SCAN's, whose gap is 6.32 eV with the supercell's settings. The chemical potentials are bounded by the crystal's competing phases, calculated in our DFT code with r²SCAN at 0 K, and by O₂ at 1000 K and 1 bar, with free energies from CODATA and the NIST-JANAF tables. Any lower form of its own formula is ignored.", "p-type limit: 1.55 eV, counted from the valence-band top into the gap. With the Fermi level there, the PO₄ vacancy (3+) costs nothing. This is in the growth that favours p-type doping most, with chemical potentials, counted from the elements at 0 K, of −6.47 eV for Ca, −6.20 eV for P and −1.10 eV for O, in equilibrium with O₂ gas at 1000 K and 1 bar and solid Ca₂P₂O₇.", "In that growth, with the Fermi level at the valence-band top, the formation energies, in the order in which the donors would pin it, are −4.64 eV for the PO₄ vacancy (3+), −2.68 eV for the O vacancy (2+), −2.86 eV for Ca on O (4+), −1.53 eV for interstitial P (5+), 0.80 eV for P on Ca (4+, spin 1/2), 1.00 eV for P on O (5+), 0.63 eV for the PO₄ vacancy (2+, spin 1/2), 1.23 eV for P on Ca (3+), 1.95 eV for interstitial P (4+, spin 1/2), 1.02 eV for interstitial Ca (2+), 2.63 eV for Ca on O (3+, spin 1/2), 4.38 eV for P on O (4+, spin 1/2), 1.23 eV for the O vacancy (+, spin 1/2), 4.43 eV for O on P (3+), 4.83 eV for P on O (3+), 4.54 eV for P on Ca (2+, spin 1/2), 4.62 eV for O on P (2+, spin 1/2), 5.38 eV for Ca on O (2+), 7.33 eV for P on O (2+, spin 1/2), 6.36 eV for O on P (+), 7.24 eV for interstitial Ca (+, spin 1/2), 9.42 eV for P on O (+) and 10.83 eV for Ca on O (+, spin 1/2). For a lower form of P on O (4+, spin 1/2) there is only a rough estimate from PBEsol, by which it would pin the Fermi level later. Around the PO₄ vacancy (3+), its 10 nearest Ca (at first 3.22 to 3.89 Å away) move about 0.2 Å outwards, and its nearest P (at first 3.53 Å away) moves about 0.4 Å inwards, counted from where the ion's middle was.", "n-type limit: 3.05 eV, counted from the conduction-band bottom into the gap. With the Fermi level there, the Ca vacancy (2−) costs nothing. This is in the growth that favours n-type doping most, with chemical potentials, counted from the elements at 0 K, of −2.92 eV for Ca, −0.03 eV for P and −3.97 eV for O, in equilibrium with solid Ca₁₀O(PO₄)₆ from the Materials Project and solid CaP₇ (structure by analogy). The limit depends on how stable solid CaP₇ really is, for which only a predicted structure was used.", "In that growth, with the Fermi level at the conduction-band bottom, the formation energies, in the order in which the acceptors would pin it, are −6.10 eV for the Ca vacancy (2−), −6.30 eV for O on Ca (4−), −7.43 eV for the P vacancy (5−), −4.45 eV for O on Ca (3−, spin 1/2), −2.47 eV for interstitial O (2−), −5.50 eV for O on Ca (5−, spin 1/2), −2.86 eV for the P vacancy (4−, spin 1/2), −1.73 eV for P on O (3−), −1.38 eV for O on P (5−), −0.08 eV for P on O (−), 0.01 eV for P on O (2−, spin 1/2), 0.50 eV for O on Ca (2−), 1.24 eV for O on P (4−, spin 1/2), 5.63 eV for O on P (3−), 2.17 eV for interstitial O (−, spin 1/2), 5.18 eV for Ca on O (2−), 8.96 eV for O on P (2−, spin 1/2), 6.20 eV for O on Ca (−, spin 1/2), 7.69 eV for Ca on O (−, spin 1/2) and 13.66 eV for O on P (−). Where a defect costs more at a greater charge, by these energies it never takes that charge with the Fermi level in the gap. For a lower form of O on Ca (4−), a lower form of O on P (3−), a lower form of O on P (5−), O on P (7−), a lower form of Ca on O (2−), Ca on O (4−), Ca on O (3−) and P on O (4−) there is only a rough estimate from PBEsol, by which each would pin the Fermi level later. Around the Ca vacancy (2−), its 10 nearest O (at first 2.24 to 2.68 Å away) move about 0.1 Å outwards.", "HSE06 often falls short in a gap this wide. DD-RSH-CAM, a hybrid whose exact exchange follows the crystal's screening in r²SCAN, puts the band edges 9.5 eV apart, by our DFT code and without spin–orbit coupling. In oxides that is often 0.5 eV or more too wide. With its edges in place of HSE06's, the same defects would give a p-type limit of 2.97 eV and an n-type limit of 3.69 eV. In our tests on four oxides and nitrides, published n-type limits lay within about 0.2 eV of DD-RSH-CAM's, and three p-type ones between the two hybrids'.", "The PO₄ vacancy (4+), O on Ca (2+), O on Ca (+), P on O (7+) and P on O (6+) are left out, since each doesn't hold that charge here, and takes electrons from the valence band or from distant atoms. Whether a defect holds a charge was tested only in PBEsol or r²SCAN, so a state that is left out might be held with the Fermi level between r²SCAN's band edge and HSE06's. One of the runs for O on Ca (4−) gave no usable energy, so a cheaper form may have been missed. A hole or an electron in a wide orbital that is made of a band's own states is taken to move with that band's edge from r²SCAN to HSE06. The formation energies above include that change, which is 0.34 eV for O on Ca (5−, spin 1/2) and 0.34 eV for P on O (2−, spin 1/2).", "The remaining notes are on the crystal's structure and ground state.", "The crystal lies 15 meV per atom above another structure of this formula, one from the Materials Project in space group R3."]}, "run_times": {"this_property": ["Our DFT code, r²SCAN single point (13 atoms, 108 k-points): 6 s on 4 vCPUs (Intel Xeon).", "Our DFT code, HSE06 single point with band energies (13 atoms, 36 k-points, bands at 1 k-point): 14 s on 16 vCPUs (AMD EPYC).", "Our DFT code, r²SCAN single point with band energies (13 atoms, 196 k-points, bands at 4 k-points): 7 s on 4 vCPUs (Intel Xeon).", "Our DFT code, r²SCAN DFPT Γ-point phonons, permittivity and Born charges with their ground state (13 atoms, 108 k-points, further k-points of its own for the field's response): 18 s on 16 vCPUs (AMD EPYC).", "pydefect, finite-size charge corrections, 150 runs: 2 to 4 s each on 4 vCPUs, summing to 5.8 min.", "Our DFT code, r²SCAN DFPT permittivity and Born charges with their ground state (13 atoms, 108 k-points, further k-points of its own for the field's response): 10 s on 16 vCPUs (AMD EPYC).", "Our DFT code, RPA@r²SCAN dielectric matrix at one q-point with its ground state (13 atoms, 4 k-points, 1,328 empty bands, 150 eV screening cutoff): 24 s on 16 vCPUs (AMD EPYC).", "Our DFT code, DD-RSH-CAM single point (13 atoms, 36 k-points): 17 s on 16 vCPUs (AMD EPYC).", "Our DFT code, DD-RSH-CAM's screened stand-in single point with band energies (13 atoms, 36 k-points, bands at 1 k-point): 22 s on 16 vCPUs (Intel Xeon).", "Its runs, timed or not, include those on the perfect crystal, and any on an element, but not those behind its hull of competing phases."]}}